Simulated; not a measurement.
{"material": "amorphous Ga₇₂Zr₂₈ oxide", "family": "amorphous oxide semiconductors", "design": {"base": "Ga", "second": "Zr", "second_percent": 28, "third": null, "third_percent": 0, "fourth": null, "fourth_percent": 0}, "nominal_atomic_percent": {"Ga": 27.27, "O": 62.12, "Zr": 10.61}, "method": "One cell of this glass, which learned potentials quenched from the melt and DFT then relaxed. One cell's values scatter about the glass's. Springs kept the hot anions from pairing. So fast a quench leaves more disorder than a real glass has, and the composition may really crystallise or unmix. VASP then calculated the cells in r²SCAN+rVV10 at one k-point, without spin. A cell counts as relaxed if no force is over 0.15 eV/Å. A learned potential proposes how the ions follow a strain or a field, and directions in which it slides are pinned. That can leave one cell's modulus a fifth too high. The moduli are Voigt's averages, an upper bound. Neighbours are counted within 1.32 times the cation's usual distance to its three nearest anions, and their means are over the cations. The mean bond length averages each kind of bond's median. The formation energy is from the elements' crystals and molecules, whose runs had their own cutoff and k-meshes, with no correction. The electrons' responses are plain r²SCAN's. The spectrum is of independent electrons on a finer mesh, with the empty bands raised by HSE06's shift. Tauc's line is fitted where α is 30,000 to 200,000 per cm, and no gap is given where it ends well below the cells' lowest transitions. The index is at 633 nm, from ε∞ in a finite field, with that spectrum's dispersion.", "check_against_measurements": {"summary": "Against measurements on dense films and bulk glasses of oxides and oxynitrides, this method's mean error, and its root-mean-square error in a change, were: density 1% low and 5% (45 cases); Young's modulus 18% low and 21% (29 cases); index 1% high and 3% (34 cases); dielectric constant κ 3% low and 37% (76 cases); Tauc gap 13% low and 23% (31 cases, and 1 with no value). Over amorphous materials of all sorts, they were 1% high and 2% for 50 bond lengths, and 1% high and 13% for 53 coordination numbers. No formation energy or thermal conductivity was compared.", "properties": {"density": {"bar": "met", "least_change_taken_as_resolved": "12%"}, "Young's modulus": {"bar": "missed, with an error in a change of 21% (23% among films), against a bar of 11% and 64% for predicting no change", "least_change_taken_as_resolved": "26%"}, "refractive index": {"bar": "missed, with an error in a change of 4.1% among films, against a bar of 3.5% and 19% for predicting no change", "least_change_taken_as_resolved": "7%"}, "dielectric constant κ": {"bar": "missed, with an error in a change of 37% (45% among films), against a bar of 15% and 90% for predicting no change", "least_change_taken_as_resolved": "57%"}, "mean bond length": {"bar": "missed, with an error in a change of 2.7% among films, against a bar of 2% and 22% for predicting no change", "least_change_taken_as_resolved": "4%"}, "mean coordination number": {"bar": "missed, with an error in a change of 13% (15% among films), against a bar of 10% and 69% for predicting no change", "least_change_taken_as_resolved": "17%"}}}, "atoms_in_the_cell": {"Ga": 28, "O": 64, "Zr": 11}, "density_g_per_cm3": 5.344, "youngs_modulus_gpa": 134.04, "mean_coordination": 5.205, "mean_bond_length_angstrom": 1.987, "formation_energy_ev_per_atom": -2.541, "static_dielectric_constant": 13.35, "refractive_index": 1.99, "bulk_modulus_gpa": 119.25, "shear_modulus_gpa": 51.056, "electronic_dielectric_constant": 3.845, "hse06_gap_between_levels_at_gamma_ev": 4.497, "failures": [], "structure_from_the_learned_potential": {"cubic_cell_side_angstrom": 10.752, "positions_angstrom": {"Ga": [[5.471, 1.27, 4.037], [2.08, 5.101, 2.291], [7.839, 8.043, 7.859], [0.678, 0.31, 10.585], [9.352, 4.877, 7.311], [0.345, 3.579, 9.562], [1.127, 9.341, 4.45], [2.567, 7.286, 6.882], [2.776, 6.104, 10.1], [2.778, 10.09, 8.258], [3.243, 4.198, 8.152], [10.169, 7.32, 2.112], [4.718, 1.374, 8.711], [3.426, 7.09, 4.23], [10.221, 0.751, 5.626], [10.025, 5.47, 4.18], [3.222, 0.617, 5.599], [5.607, 7.504, 10.712], [10.614, 9.525, 7.634], [0.036, 7.357, 9.401], [7.759, 0.471, 8.111], [6.905, 3.483, 7.709], [5.592, 5.923, 8.074], [8.072, 2.9, 4.704], [6.15, 5.154, 2.109], [3.947, 3.222, 0.49], [0.86, 3.548, 6.301], [8.807, 8.507, 4.891]], "O": [[8.503, 1.89, 1.707], [9.222, 8.119, 6.62], [7.607, 5.374, 7.98], [3.909, 2.969, 9.359], [2.288, 0.038, 4.087], [1.26, 7.112, 0.013], [5.288, 5.225, 3.725], [0.691, 2.143, 5.157], [3.196, 4.897, 0.746], [8.748, 1.218, 4.482], [6.334, 1.678, 7.79], [10.529, 3.418, 7.816], [10.608, 5.146, 5.871], [1.896, 7.807, 5.094], [9.406, 0.361, 7.267], [0.264, 2.071, 10.58], [0.724, 8.574, 2.579], [5.044, 0.088, 5.407], [1.755, 4.701, 9.217], [1.149, 7.841, 7.945], [3.762, 7.645, 10.59], [7.109, 9.068, 4.61], [5.477, 1.47, 10.597], [4.083, 10.534, 9.492], [6.938, 9.686, 7.518], [6.203, 7.313, 7.07], [10.029, 10.263, 0.745], [7.783, 4.601, 1.262], [2.6, 4.142, 3.825], [1.089, 10.369, 8.905], [3.36, 1.805, 1.594], [5.886, 5.764, 9.933], [2.212, 10.316, 0.646], [9.905, 4.385, 10.742], [4.861, 8.188, 4.314], [8.261, 3.506, 6.422], [0.865, 10.224, 6.203], [0.199, 5.633, 2.551], [9.161, 3.937, 3.621], [7.378, 7.703, 9.646], [6.25, 2.834, 4.526], [3.273, 0.955, 7.377], [3.627, 6.093, 8.329], [2.835, 6.77, 2.564], [2.647, 3.686, 6.537], [3.605, 6.072, 5.752], [1.245, 3.469, 1.876], [10.016, 9.84, 4.328], [7.918, 0.424, 9.947], [3.787, 2.1, 4.508], [9.259, 7.275, 0.541], [6.086, 9.309, 0.503], [8.101, 9.37, 2.131], [9.76, 5.991, 8.797], [3.628, 8.873, 7.092], [6.143, 6.99, 1.721], [9.185, 7.072, 3.771], [5.55, 3.552, 1.339], [5.241, 4.26, 7.166], [0.203, 1.379, 2.591], [9.604, 8.829, 9.083], [4.059, 9.184, 2.076], [7.583, 3.462, 9.511], [5.788, 0.318, 2.536]], "Zr": [[7.088, 2.481, 0.38], [10.015, 3.366, 1.711], [5.548, 8.991, 6.079], [2.014, 2.11, 3.223], [6.082, 8.889, 2.714], [4.31, 0.05, 0.826], [9.341, 0.219, 2.618], [2.364, 8.395, 1.312], [8.264, 9.322, 0.03], [4.317, 4.165, 5.05], [8.149, 5.592, 10.159]]}}, "structure_relaxed_by_dft": {"cubic_cell_side_angstrom": 10.734, "positions_angstrom": {"Ga": [[5.446, 1.265, 4.04], [2.071, 5.09, 2.283], [7.859, 8.035, 7.857], [0.676, 0.309, 10.585], [9.337, 4.87, 7.29], [0.35, 3.573, 9.54], [1.142, 9.315, 4.431], [2.564, 7.266, 6.866], [2.766, 6.099, 10.081], [2.769, 10.056, 8.254], [3.254, 4.204, 8.124], [10.134, 7.318, 2.092], [4.702, 1.367, 8.694], [3.471, 7.031, 4.221], [10.214, 0.747, 5.612], [10.008, 5.469, 4.168], [3.177, 0.604, 5.601], [5.596, 7.497, 10.687], [10.613, 9.491, 7.609], [0.013, 7.351, 9.415], [7.761, 0.486, 8.096], [6.89, 3.477, 7.7], [5.588, 5.923, 8.059], [8.046, 2.894, 4.686], [6.139, 5.15, 2.117], [3.947, 3.21, 0.489], [0.865, 3.539, 6.278], [8.792, 8.504, 4.876]], "O": [[8.473, 1.886, 1.727], [9.24, 8.114, 6.596], [7.581, 5.359, 7.976], [3.879, 2.959, 9.34], [2.294, 0.03, 4.044], [1.255, 7.107, 0.031], [5.235, 5.267, 3.717], [0.693, 2.132, 5.129], [3.191, 4.889, 0.74], [8.718, 1.209, 4.475], [6.321, 1.673, 7.763], [10.509, 3.401, 7.791], [10.608, 5.149, 5.857], [1.917, 7.779, 5.077], [9.41, 0.358, 7.254], [0.245, 2.069, 10.568], [0.706, 8.566, 2.574], [5.014, 0.088, 5.416], [1.747, 4.711, 9.179], [1.138, 7.833, 7.941], [3.752, 7.649, 10.573], [7.105, 9.101, 4.61], [5.45, 1.485, 10.584], [4.093, 10.493, 9.479], [6.939, 9.675, 7.517], [6.225, 7.299, 7.044], [10.002, 10.23, 0.738], [7.784, 4.591, 1.27], [2.587, 4.131, 3.82], [1.076, 10.334, 8.906], [3.363, 1.8, 1.602], [5.863, 5.732, 9.928], [2.213, 10.302, 0.663], [9.888, 4.388, 10.715], [4.883, 8.163, 4.315], [8.242, 3.506, 6.402], [0.916, 10.215, 6.191], [0.187, 5.624, 2.528], [9.152, 3.928, 3.616], [7.331, 7.692, 9.64], [6.216, 2.855, 4.514], [3.251, 0.956, 7.383], [3.627, 6.104, 8.315], [2.831, 6.757, 2.56], [2.653, 3.664, 6.515], [3.611, 6.037, 5.762], [1.238, 3.457, 1.861], [10.011, 9.836, 4.334], [7.901, 0.451, 9.942], [3.764, 2.092, 4.513], [9.25, 7.262, 0.502], [6.073, 9.316, 0.511], [8.108, 9.325, 2.128], [9.73, 5.989, 8.767], [3.637, 8.849, 7.082], [6.158, 6.989, 1.718], [9.151, 7.064, 3.753], [5.545, 3.543, 1.353], [5.217, 4.246, 7.159], [0.203, 1.358, 2.568], [9.538, 8.809, 9.046], [4.056, 9.163, 2.088], [7.579, 3.451, 9.498], [5.796, 0.318, 2.537]], "Zr": [[7.08, 2.467, 0.386], [9.99, 3.37, 1.704], [5.547, 8.983, 6.085], [2.01, 2.097, 3.206], [6.08, 8.878, 2.721], [4.307, 0.044, 0.825], [9.321, 0.216, 2.618], [2.362, 8.379, 1.329], [8.23, 9.321, 0.027], [4.311, 4.138, 5.046], [8.13, 5.579, 10.142]]}}, "run_times": ["melt and quench on the learned potential PET-MAD-S 1.6 (with VASP's single points, to correct its pressure), 6 runs (100 to 103 atoms): 1,911 to 4,071 s each on 16 vCPUs (AMD EPYC, Intel Xeon).", "r²SCAN+rVV10 relaxation in VASP, 6 runs (100 to 103 atoms): 550 to 1,011 s each on 16 vCPUs (AMD EPYC, Intel Xeon).", "r²SCAN response to a field in VASP, 4 runs (103 atoms): 1,505 to 1,764 s each on 16 vCPUs (AMD EPYC, Intel Xeon).", "r²SCAN+rVV10 force constants in VASP, 4 runs (103 atoms): 1,282 to 1,370 s each on 16 vCPUs (AMD EPYC, Intel Xeon).", "r²SCAN+rVV10 elastic constants in VASP, 6 runs (100 to 103 atoms): 1,629 to 2,778 s each on 16 vCPUs (AMD EPYC, Intel Xeon).", "HSE06 levels in VASP, 4 runs (103 atoms): 326 to 528 s each on 16 vCPUs (AMD EPYC, Intel Xeon).", "r²SCAN optical spectrum in VASP, 4 runs (103 atoms): 1,806 to 2,201 s each on 16 vCPUs (AMD EPYC, Intel Xeon)."]}